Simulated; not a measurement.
{"material": "amorphous Hf₅₃Al₂₇Si₂₀ oxide", "family": "amorphous high-κ oxides", "design": {"base": "Hf", "second": "Al", "second_percent": 27, "third": "Si", "third_percent": 20, "fourth": null, "fourth_percent": 0, "nitrogen": 0}, "nominal_atomic_percent": {"Al": 9.42, "Hf": 18.5, "O": 65.1, "Si": 6.98}, "method": "The learned potential PET-MAD-S 1.6 cooled 6 melts of about 102 atoms (starting temperature 4000 to 4200 K) at 89 to 93 K/ps, with its pressure corrected to DFT's, to 45% of their starting temperature, and then to 300 K in a few ps. r²SCAN+rVV10 then relaxed each glass's atoms and volume at 0 K. Springs kept the hot anions from pairing. So fast a quench leaves more disorder than a real glass has, and the composition may really crystallise or unmix. VASP then calculated the cells in r²SCAN+rVV10 at one k-point, without spin. A cell counts as relaxed if no force is over 0.15 eV/Å. A learned potential proposes how the ions follow a strain or a field, and directions in which it slides are pinned. That can leave one cell's modulus a fifth too high. The moduli are Voigt's averages, an upper bound. Neighbours are counted within 1.32 times the cation's usual distance to its three nearest anions, and their means are over the cations. The mean bond length averages each kind of bond's median. The formation energy is from the elements' crystals and molecules, whose runs had their own cutoff and k-meshes, with no correction. The electrons' responses are plain r²SCAN's. The spectrum is of independent electrons on a finer mesh, with the empty bands raised by HSE06's shift. Tauc's line is fitted where α is 30,000 to 200,000 per cm, and no gap is given where it ends well below the cells' lowest transitions. The index is at 633 nm, from ε∞ in a finite field, with that spectrum's dispersion.", "check_against_measurements": {"summary": "Against measurements on dense films and bulk glasses of oxides and oxynitrides, this method's mean error, and its root-mean-square error in a change, were: density 1% low and 5% (45 cases); Young's modulus 18% low and 21% (29 cases); index 1% high and 3% (34 cases); dielectric constant κ 3% low and 37% (76 cases); Tauc gap 13% low and 23% (31 cases, and 1 with no value). Over amorphous materials of all sorts, they were 1% high and 2% for 50 bond lengths, and 1% high and 13% for 53 coordination numbers. No formation energy or thermal conductivity was compared.", "properties": {"density": {"bar": "met", "least_change_taken_as_resolved": "12%"}, "Young's modulus": {"bar": "missed, with an error in a change of 21% (23% among films), against a bar of 11% and 64% for predicting no change", "least_change_taken_as_resolved": "26%"}, "refractive index": {"bar": "missed, with an error in a change of 4.1% among films, against a bar of 3.5% and 19% for predicting no change", "least_change_taken_as_resolved": "7%"}, "dielectric constant κ": {"bar": "missed, with an error in a change of 37% (45% among films), against a bar of 15% and 90% for predicting no change", "least_change_taken_as_resolved": "57%"}, "Tauc gap": {"bar": "missed, with an error in a change of 23%, against a bar of 9% and 39% for predicting no change", "least_change_taken_as_resolved": "26%"}, "mean bond length": {"bar": "missed, with an error in a change of 2.7% among films, against a bar of 2% and 22% for predicting no change", "least_change_taken_as_resolved": "4%"}, "mean coordination number": {"bar": "missed, with an error in a change of 13% (15% among films), against a bar of 10% and 69% for predicting no change", "least_change_taken_as_resolved": "17%"}}}, "density_g_per_cm3": {"mean": 6.483, "standard_error": 0.063, "cells": 6}, "youngs_modulus_gpa": {"mean": 120.783, "standard_error": 0.538, "cells": 6}, "refractive_index": {"mean": 1.863, "standard_error": 0.009, "cells": 4}, "static_dielectric_constant": {"mean": 12.461, "standard_error": 0.691, "cells": 4}, "tauc_gap_ev": {"mean": 5.745, "standard_error": 0.044, "cells": 4}, "mean_coordination": {"mean": 5.39, "standard_error": 0.051, "cells": 6}, "mean_bond_length_angstrom": {"mean": 1.971, "standard_error": 0.006, "cells": 6}, "formation_energy_ev_per_atom": {"mean": -3.418, "standard_error": 0.008, "cells": 6}, "reuss_lower_bound_on_youngs_modulus_gpa": 107.429, "neighbours": {"Al": {"O": {"number": 4.552, "median_distance_angstrom": 1.807}}, "Hf": {"O": {"number": 6.336, "median_distance_angstrom": 2.111}}, "O": {"Al": {"number": 0.665, "median_distance_angstrom": 1.807}, "Hf": {"number": 1.804, "median_distance_angstrom": 2.111}, "Si": {"number": 0.423, "median_distance_angstrom": 1.631}}, "Si": {"O": {"number": 4.0, "median_distance_angstrom": 1.631}}}, "spectrum": {"note": "Near and below the gap it includes the defect states that so fast a quench leaves.", "photon_energy_ev": [4.7, 5.2, 5.7, 6.2, 6.7, 7.2, 7.7, 8.2, 8.7], "epsilon_2": [0.0, 0.0, 0.021, 0.208, 0.707, 1.634, 2.681, 3.34, 3.545]}, "notes_on_the_results": {"remarks": ["HSE06's highest filled and lowest empty levels at Γ, which may be a defect's, lie 5.61, 5.34, 5.52, 5.54 eV apart in the cells. It puts the six levels on each side of the gap 1.14 eV further apart, on average, than r²SCAN does.", "Tauc's line is fitted to the cells' mean r²SCAN spectrum of independent electrons, raised by that much, where α is 30,000 to 200,000 cm⁻¹. α first reaches 10,000 cm⁻¹ at 6.00 eV and 100,000 cm⁻¹ at 6.70 eV.", "The cells' own indices are 1.869, 1.862, 1.840, 1.882, and those cells' mean density is 6.486 g/cm³."]}, "run_times": ["melt and quench on the learned potential PET-MAD-S 1.6 (with VASP's single points, to correct its pressure), 6 runs (98 to 103 atoms): 4,706 to 5,790 s each on 4 vCPUs (AMD EPYC).", "r²SCAN+rVV10 relaxation in VASP, 6 runs (98 to 103 atoms): 281 to 728 s each on 16 vCPUs (AMD EPYC, Intel Xeon).", "r²SCAN response to a field in VASP, 4 runs (98 to 103 atoms): 677 to 1,993 s each on 16 vCPUs (AMD EPYC, Intel Xeon).", "r²SCAN+rVV10 force constants in VASP, 4 runs (98 to 103 atoms): 549 to 813 s each on 16 vCPUs (AMD EPYC).", "r²SCAN+rVV10 elastic constants in VASP, 6 runs (98 to 103 atoms): 676 to 1,325 s each on 16 vCPUs (AMD EPYC, Intel Xeon).", "HSE06 levels in VASP, 4 runs (98 to 103 atoms): 119 to 255 s each on 16 vCPUs (AMD EPYC, Intel Xeon).", "r²SCAN optical spectrum in VASP, 4 runs (98 to 103 atoms): 538 to 750 s each on 16 vCPUs (AMD EPYC)."]}